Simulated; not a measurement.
{"step": "MoO2Br2* → MoOBr2* + O*", "covered_by": "Br*, 6 in the cell, or 5.3 a nm²", "face": "Mo(110)", "about": "Part of a network of reactions for the thermal atomic layer deposition of Mo on itself. The slab was cut from the crystal at rev-vdW-DF2's lattice (a = 3.149 Å), and is 6.7 Å thick, with its lowest 50% of atoms held. In rev-vdW-DF2's tests of this slab with Cl, CO and an adatom, a finer k-mesh than the energies' moved an energy of adsorption by up to 0.03 eV (1.5%), a wider cell (where the site was the same) by 0.02 eV (0.8%), and more held layers by 0.02 eV (0.9%), where the percentages are of those energies' mean size. ", "method": "Plane-wave PAW DFT in our DFT code. rev-vdW-DF2 made the structures and vibrations, from starts that learned potentials proposed, and r²SCAN+rVV10, optB88-vdW and RPBE are single points on those structures. optB88-vdW is close kin to rev-vdW-DF2, so their agreement shows little. RPBE has no dispersion, so it binds large fragments too weakly, to the slab and to each other. A star marks what is adsorbed. Energies are electronic, with no zero-point energy unless they say so. PET-MAD ran with D3 dispersion. The slab is Mo64, with its lowest 32 atoms held, in a cell of 1.12 nm² by 22.5 Å, with a dipole correction. Its k-mesh is 2×2 shifted for structures and 3×3 for energies, which are extrapolated from a Gaussian smearing of 0.2 eV. Each energy had a search for lower electronic states. rev-vdW-DF2's also tested for a magnet, and the other methods have spin only where it found one. In a bond or a structure the slab's atoms are marked (s) and the layer's (l), and z is from the slab's highest atom under the layer alone. Atoms count as bonded within 1.22 times the sum of their covalent radii plus 0.1 Å, and hollows of different stacking aren't told apart. Wavenumbers are with the slab held still, so by the reduced mass the stretch of a bond to one of its atoms is too low, by up to about half where that atom is much the lighter. The layer is held still too, so the stretch of a heavy atom's bond to one of its light atoms can be several times too low. The layer's copies are spectators, and whatever the equation names is added to them. Every structure has that same count, which stay whole on the slab but are arranged anew, and its energy is taken against the layer alone, as its own search arranged it, which needn't be the lowest way. What is added can squeeze the spectators into the rest of a small cell, which can cost more than on a wide face at this coverage. Only a metal atom that is added, bare or in a complex, may bond to spectators, and not if one of its ligands is their like. Any other bond to one counts as another species, and so as another step. Whether such a layer would form, or last at a process's temperature, isn't tested here. Each reactant and product is at its lowest found, in a cell of its own with the whole layer. But MoO2Br2* was sought by landing the free molecule, so a lower form may lie behind a barrier. A path may pass through such a form, and the values still count from the given one.", "the_layer_alone_in_rev-vdW-DF2": {"copies_by_their_bonds": {"Br to 3 Mo": 6}}, "search": "The learned potential PET-MAD began 18 scans and 40 guesses with the bonds half made, tried tops in 64 further arrangements of the spectators, and refined the lowest. DFT tried 2 of its lowest paths, and a lower one may exist. Moves between sites, of the spectators too, are taken to be faster than the step.", "known_errors": ["Against 15 barriers of small molecules on Ru, Rh, Ir and NiAl, derived from measurements (three are those of functionals that match molecular beams, one of them RPBE), the mean absolute error was 0.41 eV (46% of the mean size) in rev-vdW-DF2, 0.50 (55%) in r²SCAN+rVV10, 0.35 (39%) in optB88-vdW and 0.16 (18%) in RPBE. On average rev-vdW-DF2 put the 7 from the gas 0.56 eV (77%) too low, the 5 splittings on the surface 0.29 eV (31%) too low and the 3 recombinations 0.28 eV (22%) too high. In rev-vdW-DF2, 29 differences between them of over 0.2 eV (0.87 on average) were 58% off, and 86% had the right sign. So rev-vdW-DF2 missed our pass mark (0.2 eV and 25%, with differences under 50% off and 85% right in sign). RPBE met it. Trends between faces are barely tested. No measured case had a halogen, a precursor or a large ligand, or was on Mo or a silicide.", "In all 26 whole reactions that were checked against tabulated enthalpies (of metal halides, carbonyls and RuO₄), all four methods put the way from the gaseous precursor to the film too far uphill, by a mean 1.6 to 1.9 eV a molecule (47% to 57% of the mean size). Their spread doesn't show this error, and how it's shared among the steps is unknown.", "That check is of clean faces. Among spectators only two values were checked, water's binding among O on Ru and CO's barrier to burning among O on Rh (with 0.44 of a layer, against the measured 0.5), and the mean absolute error was 0.18 eV (20% of the mean size) in rev-vdW-DF2, 0.33 (37%) in r²SCAN+rVV10, 0.18 (21%) in optB88-vdW and 0.27 (30%) in RPBE. These are too few for a pass.", "A lower arrangement may exist. A fragment that is no step's reactant has seldom had such a start.", "Of 161 random states and tops on covered faces, a search twice as long from another seed found one lower by over 0.1 eV for 29 (18%), by 1.12 eV at most, and only a higher one for 25. It found one for 1 of the 2 that had none.", "In 14 random cases with no spin in the narrower cells, VASP's r²SCAN+rVV10 gave the saddles' heights over their two ends within 0.008 eV of this program's on average (1.0% of their mean size), and 0.04 eV at worst."], "outcome": "The top is a saddle that was converged on DFT's forces, with a negative curvature along its mode. DFT relaxations from its two sides gave the structures before and after it. Those could stop at 0.05 eV/Å, so either may be a shelf and no true minimum.", "top_above_the_reactants_eV": {"covered": {"rev-vdW-DF2": 0.16, "r²SCAN+rVV10": 0.16, "optB88-vdW": 0.1}, "clean": {"rev-vdW-DF2": 0.36, "r²SCAN+rVV10": 0.34, "optB88-vdW": 0.34, "RPBE": 0.33}}, "top_above_the_free_molecule_eV": {"covered": {"rev-vdW-DF2": -3.43, "r²SCAN+rVV10": -3.97, "optB88-vdW": -3.42, "RPBE": -1.0, "range": "2.97 eV, 101% of their mean size (0.55 eV without RPBE)", "signs": "agree"}, "clean": {"rev-vdW-DF2": -5.08, "r²SCAN+rVV10": -5.71, "optB88-vdW": -5.03, "RPBE": -2.97}}, "rise_of_the_top_from_the_clean_face_eV": {"rev-vdW-DF2": 1.65, "r²SCAN+rVV10": 1.73, "optB88-vdW": 1.61, "RPBE": 1.97, "range": "0.36 eV, 21% of their mean size (0.12 eV without RPBE)", "signs": "agree"}, "entrance": "PET-MAD pressed the molecule through the layer onto the slab and lifted it off in several ways, and DFT relaxed only the highest point of the lowest one or two, with the height of its centre held and springs that keep its bonds from stretching far, which can raise it. A point whose layer then moved by over 0.8 Å is passed over, so the easiest way in may be lower. It lay 3.7 Å from the slab, and at -0.14 eV against the free molecule in rev-vdW-DF2. So no clear barrier over the gas was seen, but the potential may hide one further in.", "rates": {"about": "By transition-state theory, at kT/h over the highest in free energy of the top and the two sides, with no tunnelling, diffusion or count of equivalent paths. Where two fragments meet, a constant is per site, and is to be multiplied by both coverages. The adsorbate's atoms vibrate harmonically on a rigid slab, with imaginary modes and those under 50 cm⁻¹ raised to that, which understates the entropy of what is loosely bound. They leave out the layer's own vibrations and the entropy of its arrangements. The products apart have no energy here, so no rise to them is counted.", "°C": [200, 300, 400], "forward": {"rev-vdW-DF2_zero_point_change_to_the_top_eV": -0.01, "rev-vdW-DF2_prefactor_over_the_top_at_300_°C_per_s": "4.8e+12", "log10_rate_constant_per_s": {"rev-vdW-DF2": [11.1, 11.4, 11.6], "r²SCAN+rVV10": [11.1, 11.4, 11.6], "optB88-vdW": [11.7, 11.9, 12.0], "RPBE": [13.0, 13.1, 13.1], "range": [1.9, 1.7, 1.5], "range_without_RPBE": [0.6, 0.5, 0.4]}}, "from_the_gas": {"about": "Of an ideal gas that is trapped at every collision, and then either leaves or takes this step, on 15 sites a nm². It assumes a free way to where the path begins, which may be a ready hole in the layer, so the real chance may be orders of magnitude lower.", "collisions_per_site_and_s_at_10_Pa": [4800.0, 4300.0, 4000.0], "log10_chance_per_collision_if_the_way_in_is_free": {"rev-vdW-DF2": [0.0, 0.0, 0.0], "r²SCAN+rVV10": [0.0, 0.0, 0.0], "optB88-vdW": [0.0, 0.0, 0.0], "RPBE": [0.0, 0.0, -0.1], "range": [0.0, 0.0, 0.1], "range_without_RPBE": [0.0, 0.0, 0.0]}}}, "in_rev-vdW-DF2": {"apart": {"MoO2Br2*": "Mo to 4 Mo; Br to 2 Mo; Br to 1 Mo; O to 3 Mo (×2)", "O*": "O to 3 Mo"}, "along_the_path": {"before": {"eV_against_the_top_on_the_structures_mesh": -0.17, "parting_Mo1–O5_Å": 2.22, "bonded": "Mo to 4 Mo; Br to 2 Mo; O to 3 Mo (×2)"}, "top": {"eV_against_the_top_on_the_structures_mesh": 0.0, "parting_Mo1–O5_Å": 2.94, "bonded": "Mo to 4 Mo; Br to 3 Mo; O to 3 Mo (×2)"}, "after": {"eV_against_the_top_on_the_structures_mesh": -0.02, "parting_Mo1–O5_Å": 3.18, "bonded": "Mo to 4 Mo; Br to 3 Mo; O to 3 Mo (×2)"}}, "at_the_top": {"bonds_to_the_slab_Å": {"Mo1–Mo(s)": [2.46, 2.65, 2.75, 3.22], "Br2–Mo(s)": [2.79, 2.94, 2.94], "O4–Mo(s)": [2.04, 2.08, 2.2], "O5–Mo(s)": [2.03, 2.04, 2.06]}, "own_bonds_Å": {"Mo1–Br2": 2.59, "Mo1–Br3": 2.44, "Mo1–O4": 2.08}, "bader_charge_e": -2.24, "bader_charges_e": {"Mo1": 0.84, "Br2": -0.44, "Br3": -0.48, "O4": -1.1, "O5": -1.06}, "work_function_eV": {"the_layer_alone": 4.43, "with_it": 4.92}, "wavenumbers_cm-1": "31 46 59 72 110 116 160 199 281 351 394 407 419 482 513", "to_the_nearest_spectators_Å": ["O4–Br(l) 2.93", "O5–Br(l) 3.27", "O4–Br(l) 3.36"], "structure_Å": "Mo1 0.00 0.00 1.89; Br2 0.42 -2.52 2.35; Br3 0.99 1.10 3.82; O4 -1.81 -0.78 1.23; O5 -1.27 2.55 1.18; Mo(s) -0.64 -1.77 -0.12; Mo(s) -1.67 0.92 0.05; Mo(s) 2.04 -1.68 0.04; Mo(s) 1.15 0.85 -0.11; Mo(s) 0.22 -4.26 0.00; Mo(s) -3.47 -1.62 0.05; Mo(s) -2.58 3.46 -0.09; Mo(s) 0.22 3.38 0.02; Br(l) -4.08 0.61 2.46; Br(l) 0.35 5.25 2.08; Br(l) -3.59 -3.51 2.07"}}, "notes": ["Where a top lies below the reactants or the products, the barrier is only the rise to the higher of those."], "doubts": ["Some of these results are doubtful; see the notes after them."], "notes_on_the_results": {"doubts": ["On PET-MAD 97 of 112 starts of MoO2Br2* on the clean face broke up, so it may split as it lands. Its state is only the lowest that stayed whole.", "On a rigid slab the saddle has no imaginary mode, so its lowest one is left out of the rates."]}, "run_times": ["a search for a fragment's layers with the learned potential PET-MAD (78 atoms): 1,186 s on 16 vCPUs (AMD EPYC).", "anneals by molecular dynamics, and relaxations with a learned potential, and not DFT (70 atoms): 137 s on one shared H100.", "relaxations with a learned potential, and not DFT (70 atoms): 1 s on one shared H100.", "rev-vdW-DF2 relaxation of a slab in our DFT code, 5 runs (70 atoms): 35 to 81 s each on 16 vCPUs (AMD EPYC).", "rev-vdW-DF2 single point on a slab in our DFT code, with a search for lower electronic states, 3 runs (70 to 75 atoms): 38 to 565 s each on 16 vCPUs (AMD EPYC, Intel Xeon).", "a search for a fragment's poses with the learned potential PET-MAD (69 atoms): 492 s on 16 vCPUs (AMD EPYC).", "a search for a step's saddles with the learned potential PET-MAD, 2 runs (69 to 75 atoms): 865 to 1,377 s each on 16 vCPUs (AMD EPYC).", "a search for a fragment's poses among spectators with the learned potential PET-MAD (75 atoms): 661 s on 16 vCPUs (AMD EPYC).", "rev-vdW-DF2 search for a saddle and its ends in our DFT code, with the learned potential PET-MAD choosing the steps (75 atoms): 567 s on 16 vCPUs (AMD EPYC).", "r²SCAN+rVV10 single point on a slab in our DFT code, with a search for lower electronic states, 2 runs (70 to 75 atoms): 92 to 156 s each on 16 vCPUs (AMD EPYC).", "optB88-vdW single point on a slab in our DFT code, with a search for lower electronic states, 2 runs (70 to 75 atoms): 28 to 52 s each on 16 vCPUs (AMD EPYC).", "RPBE single point on a slab in our DFT code, with a search for lower electronic states, 2 runs (70 to 75 atoms): 28 to 52 s each on 16 vCPUs (AMD EPYC).", "rev-vdW-DF2 force constants of an adsorbate by finite differences in our DFT code (75 atoms): 568 s on 16 vCPUs (AMD EPYC)."]}